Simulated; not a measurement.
{"material": "amorphous Si₇₉Mg₁₃Al₈ oxide", "nominal_atomic_percent": {"Al": 2.83, "Mg": 4.59, "O": 64.66, "Si": 27.92}, "how_its_cells_were_made": "The learned potential PET-MAD-S 1.6 cooled 6 melts of about 100 atoms (starting temperature 4100 to 4300 K) at 91 to 95 K/ps, with its pressure corrected to DFT's, to 45% of their starting temperature, and then to 300 K in a few ps. VASP, in r²SCAN+rVV10 without spin, then relaxed each glass's atoms and volume at 0 K. Springs kept the hot anions from pairing. So fast a quench leaves more disorder than a real glass has, and the composition may really crystallise or unmix.", "cell": "Number 4 of 6. One cell's values scatter about the glass's.", "atoms_in_the_cell": {"Al": 4, "Mg": 4, "O": 66, "Si": 28}, "structure": {"method": "A learned potential's quench, last relaxed in r²SCAN+rVV10 by our DFT code.", "cubic_cell_side_angstrom": 11.073, "positions_angstrom": {"Al": [[10.95, 5.09, 4.5], [4.89, 0.72, 7.4], [2.38, 7.25, 2.93], [4.65, 4.09, 7.62]], "Mg": [[0.14, 0.66, 6.25], [8.29, 6.67, 3.09], [7.81, 10.56, 8.21], [5.41, 3.54, 10.4]], "O": [[1.28, 10.78, 9.36], [8.65, 2.64, 2.67], [4.26, 2.36, 6.98], [0.03, 1.53, 2.5], [1.52, 1.91, 6.75], [8.53, 8.58, 8.99], [8.51, 2.21, 8.99], [7.37, 0.85, 4.69], [10.88, 8.76, 10.26], [10.86, 8.2, 5.66], [4.89, 10.77, 6.07], [5.17, 1.3, 10.99], [1.21, 8.6, 3.6], [2.53, 3.84, 2.57], [8.38, 6.46, 1.21], [6.55, 2.86, 1.16], [3.84, 4.16, 9.22], [4.2, 4.75, 0.8], [0.24, 4.42, 6.05], [0.97, 6.36, 3.93], [10.91, 1.79, 10.05], [6.22, 3.48, 8.47], [2.44, 8.52, 10.28], [2.1, 10.99, 2.99], [4.91, 4.2, 3.81], [2.86, 4.24, 6.57], [9.89, 1.77, 4.82], [8.7, 1.44, 0.41], [6.19, 9.61, 4.09], [10.95, 10.24, 1.66], [2.04, 6.22, 1.52], [8.56, 10.37, 3.0], [6.4, 5.32, 10.9], [7.51, 6.95, 7.17], [8.47, 6.01, 9.56], [3.13, 8.49, 1.87], [2.32, 2.13, 9.48], [3.11, 2.39, 4.63], [6.62, 1.02, 7.66], [1.24, 4.45, 8.57], [1.84, 4.09, 11.07], [0.98, 8.74, 7.97], [3.52, 9.29, 4.51], [4.37, 2.03, 2.38], [10.76, 3.89, 3.35], [8.01, 2.75, 6.45], [6.41, 6.27, 4.7], [5.85, 6.2, 2.27], [8.65, 4.04, 0.25], [9.83, 8.2, 2.96], [9.33, 10.84, 9.6], [10.12, 6.88, 7.77], [9.68, 6.32, 4.4], [1.52, 6.51, 6.92], [5.25, 5.56, 6.94], [1.25, 10.51, 5.43], [6.64, 10.42, 9.76], [4.44, 9.93, 0.13], [9.15, 0.3, 6.73], [1.68, 0.81, 0.61], [8.8, 9.22, 0.65], [3.76, 6.58, 3.85], [6.39, 0.4, 2.22], [4.65, 7.31, 0.06], [5.39, 8.17, 6.14], [4.25, 0.11, 8.86]], "Si": [[5.58, 1.55, 1.47], [9.38, 9.31, 10.22], [5.25, 6.02, 0.77], [7.33, 2.45, 7.9], [10.91, 7.6, 4.13], [0.96, 0.34, 1.97], [6.12, 6.73, 6.3], [9.56, 9.53, 2.05], [1.2, 9.17, 9.5], [2.03, 9.91, 4.22], [3.75, 3.14, 3.36], [2.29, 3.74, 9.56], [2.8, 2.58, 6.19], [2.56, 4.77, 1.25], [10.14, 2.46, 3.34], [1.31, 1.1, 10.15], [9.38, 1.34, 10.03], [3.6, 8.57, 0.38], [0.32, 7.6, 7.05], [8.06, 5.54, 11.06], [5.13, 5.82, 3.71], [7.1, 10.83, 3.52], [5.18, 10.87, 10.13], [8.54, 1.38, 5.69], [4.96, 9.45, 5.2], [8.63, 7.05, 8.34], [1.39, 4.91, 7.02], [8.19, 2.79, 1.15]]}}, "density": {"method": "The volume that VASP's r²SCAN+rVV10 gave after the learned potential's quench.", "known_error": "It was 4% from the measured density (root mean square) in 45 oxide glasses and dense films.", "g_per_cm3": 2.5}, "thermal_conductivity": {"method": "Calculated by the harmonic theory of Allen and Feldman, in r²SCAN+rVV10 without spin, by our plane-wave PAW DFT code. That relaxed the cell's atoms again at its volume, to 0.003 eV/Å, and found its force constants by perturbation theory, at 500 eV and Γ. They were interpolated to 4×4×4 wavevectors, with the long-ranged forces of the Born charges. A mode's diffusivity sums its couplings to the others by the heat flux, and we gave that sum's delta function a Gaussian's standard deviation of 1.5 meV, which is four spacings of the lower half of the modes. The modes have Bose–Einstein statistics, and the structure is frozen at every temperature. Anharmonicity, the long free paths of sound waves, any electrons' heat and a film's interfaces are left out.", "known_error": "It usually reads low, and it failed its check on films. For about 55 bulk oxide glasses at room temperature, it gave a median 0.8 of the measured value, and 0.65 to 1.1 for eight in ten. About a quarter of those were measured as diffusivities, which we multiplied by our own heat capacities. For 19 oxide and nitride films the median was 0.8 too, but that range was 0.5 to 1.6, and it predicted the changes between one laboratory's films no better than assuming none. In–Zn and In–Ga–Zn oxides read 0.45 to 0.75, and no oxide of Hf or Zr could be checked. Other temperatures are nearly unchecked, and the cold values can be much lower still, as Si₃N₄'s was at 100 K.", "at_300_k_w_per_m_k": 1.03, "along_x_y_and_z_at_300_k_w_per_m_k": [0.953, 0.997, 1.14], "by_temperature_w_per_m_k": {"100 K": 0.501, "150 K": 0.708, "200 K": 0.851, "250 K": 0.953, "300 K": 1.03, "400 K": 1.13, "500 K": 1.2, "600 K": 1.24}}, "dielectric_response": {"method": "Perturbation theory in r²SCAN+rVV10 by our DFT code, on a shifted 2×2×2 mesh, with the ions' part from the harmonic modes at Γ. One soft mode can dominate that part in a cell.", "known_error": "These weren't themselves checked against measurements. In 356 oxide cells both constants were a median 2% above those of a method in VASP, whose static constant erred by about 25% against measured oxides. That one was 1.6 to 1.8 times too high for five of nine films with much La or Zr, and only 0.4 to 0.6 of the four highest measured constants, those of Nb₂O₅, SrTa₂O₆, LaLuO₃ and a bismuth borate.", "electronic_dielectric_constant": 2.34, "static_dielectric_constant": 4.99, "mean_born_charges_e": {"Al": 2.71, "Mg": 2.07, "O": -1.65, "Si": 3.22}}, "run_times": ["r²SCAN+rVV10 relaxation, perturbation theory with a field and Allen–Feldman sums in our DFT code (102 atoms): 384 s on 16 vCPUs (AMD EPYC)."]}